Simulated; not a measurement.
{"what": "the O 1s and Al 2p XPS lines at a defect", "defect": "La in place of Hf", "place": "2.8 Å from the electrode's outer plane at interface 1", "stack": "monoclinic HfO₂(001) between Ti₃AlC(001) electrodes", "series": ["XPS lines: Impurities in place of the oxide's cation at interface 1, in a stack of monoclinic HfO₂(001) between Ti₃AlC(001) electrodes, by the element", "XPS lines: La in place of the oxide's cation at the interface, for monoclinic HfO₂ between electrodes, by the electrode"], "model": "The clean cell has 276 atoms and an area of 132 Å², with sides of 11.5 and 11.6 Å. It repeats the electrode and the oxide with no vacuum, so it's a shorted capacitor with two interfaces, whose outer planes of metal are 18.8 Å apart. The electrode is 5 atomic planes of cubic antiperovskite Ti₃AlC(001), ending in its planes of Ti and Al, as a stand-in for TiAlC. It's strained by −1.7% and −3.0% in the plane, to fit the oxide, which has r²SCAN's lattice. The oxide has its exact formula, with no further oxygen for the electrode. From interface 1 to 2, its planes of 10 cations have 10, 20, 20, 20, 20, 20 and 10 O atoms before, between and after them. The learned potential PET-MAD annealed its faces from 2200 K, with springs that kept the electrode whole and the layers from mixing. r²SCAN took the lowest of 2 such stacks, tried 14 local disturbances on it (none of the last round lowered it by over 0.06 eV), and relaxed its atoms and period. It is one model, and a real interface has many structures.", "method": "XPS binding energies by ΔSCF in VASP 6.6.1, with plane waves to 420 eV and PAW potentials, in the meta-GGA r²SCAN, the meta-GGA LAK and the GGA PBEsol, each self-consistent. A binding energy is the total energy with one core electron taken from one atom, less the ground state's, with the atoms held. The valence electrons relax about the hole. The hole is spherical and has no spin, and the other core electrons are frozen, so there are no multiplets, spin–orbit splittings, satellites or widths. The structures were relaxed beforehand in our DFT code's r²SCAN. The runs have the one k-point (¼, ¼, 0), 0.2 eV of Gaussian smearing and no spin. The electron goes to the Fermi level, so the cell stays neutral. The hole's periodic images are removed by this study's own model of a Gaussian charge between grounded plates, with the oxide's calculated optical permittivity. The metal's electrons screen the hole, partly on its own atom, whose gain is counted in the bands within about 1 eV of the Fermi level. Holes are made only in the metal and within about 5.5 Å of it, since in so small a cell a further one and its images can pull the oxide's conduction band down to the Fermi level. The defect has the lowest form that a search found near its site, from starts that were built by rule or proposed by learned potentials. It's named as it was built, and its bonds show what it became. Only a few of the added and near atoms have a hole. Most near ones were picked for a bond to an added atom or for the largest change of their potential in our DFT code, so they aren't typical. The Fermi level sets its charge. Its own images are removed by that model too, with the static permittivity and a charge that is fitted to the far atoms' levels. The PAW files are Al_GW, C, Hf_sv_GW, La, O and Ti_sv. Where mixing didn't settle, a run went on by direct minimisation, and any error from FEXCP is that first try's.", "known_errors": "Against measurements, this study's HSE06 values (r²SCAN's at metals) were off on average by 0.32 eV (28.4%) in 55 shifts of atoms at interfaces or defects (with the right sign in 50 of the 51 of 0.3 eV or more), 0.33 eV (12.1%) in 16 shifts between layers (with the right sign in 16 of the 16 of 0.3 eV or more) and 0.42 eV (42% of a typical shift of 1 eV) in 38 lines counted from another element's or from a metal's Fermi level. Our marks are 25% with nine right signs in ten for each of the first two groups, and 0.5 eV for the third. By those, the first misses. Without GeO₂'s values, whose miss led us to change Ge's PAW file, the first group was 0.29 eV (26.6%) off, and the first misses. 49 more measured values have no calculated one. A measured peak's assignment to a bonding is itself often inferred, and some were measured on another shell, as Ga's and Ge's 3d. Of the shifts in the first two groups, O's 12 were 0.50 eV (32.1%) off. As a test of the frozen core, HSE06's shifts between gas molecules were set against all-electron ΔSCF in PySCF: O 1s was, on average over 15 shifts, 0.02 eV (1%) off; Al 2p was, on average over 2 shifts, 0.15 eV (12%) off. The oxide's binding energies include this model's interface dipole, and are probably too high: against 18 measurements, such stacks' barriers for electrons in our DFT code's HSE06 were 0.8 eV off on average (25%) with oxidised interfaces and 1.3 eV (42%) with stoichiometric ones, mostly too low. In r²SCAN, in two stacks on Ru, a 4 × 4 mesh of k-points lowered the metal's line by 0.12 to 0.13 eV, which can be most of a metal atom's shift, and six of the oxide's by up to 0.06 eV (6% of a shift of 1 eV). In four stacks, twice the area moved eight of the oxide's lines by −0.07 to +0.12 eV. It raised most those whose hole draws part of an electron into the oxide, as happens where the barrier is low. ", "notes": ["No hole was made on La, as in tests that pulled its empty 4f shell under the filled levels, and didn't converge.", "With spin, our DFT code's r²SCAN gives some of the clean stack's atoms moments of up to 0.7 μB, which these runs lack."], "conventions": "A shift is positive where the binding energy is higher, and counts from a layer's mean line in the clean stack: O 1s from that of the monoclinic HfO₂(001) and Al 2p from that of the electrode. A mean line is that of the layer's regular inner atoms, with their mean initial state and the mean screening of up to three of them. In the oxide they are those 3 to 5.5 Å from the metal, which screens them more than it would a thick film, and so unevenly that this zero is uncertain by a few tenths of an eV. A shift's initial-state part is that of the core's Kohn–Sham level in the ground state, and its final-state part is the rest, which comes from how the hole is screened. Each binding energy is calculated as a difference from the same line in a gas, and put on an absolute scale by the measured O 1s at 539.9 eV in H₂O (as given in Huang, J. Chem. Theory Comput., 20, 7990, 2024) and Al 2p at 79.33 eV in Al(C₅H₇O₂)₃ (as given in Schaaf, Lawrence Berkeley Laboratory preprint LBL-4176, 1975, on an old scale that is probably about 0.2 eV low). A shift uses no measured value. Bader charges are our DFT code's, in r²SCAN, without the hole. Atoms keep their numbers in the clean stack. A depth counts from the plane that divides two layers, which an interface's own atoms can lie on either side of. Added atoms follow the last. A change is an atom's binding energy with the defect, less its own in the clean stack. Places in Å count from the defect's centre, with z across the layers.", "mean_lines_of_the_clean_stack": [{"line": "Al 2p", "layer": "electrode", "inner_atoms": 8, "of_which_a_hole_counts_in_the_mean": 1, "shift_eV": "the zero", "Al 2p binding energy from the Fermi level, eV": {"r²SCAN": 72.07, "LAK": 72.11, "PBEsol": 72.38}, "standard_deviation_of_their_initial_state_shifts_in_PBEsol_eV": 0.1}, {"line": "O 1s", "layer": "monoclinic HfO₂(001)", "inner_atoms": 40, "of_which_a_hole_counts_in_the_mean": 3, "shift_eV": "the zero", "O 1s binding energy from the Fermi level, eV": {"r²SCAN": 531.75, "LAK": 531.73, "PBEsol": 531.76}, "standard_deviation_of_their_initial_state_shifts_in_PBEsol_eV": 0.21, "part of the line that is screening by the other layers, in the continuum model, eV": -0.27}], "the_same_atoms_in_the_clean_stack": [{"atom": "O134", "place": "4.8 Å into the monoclinic HfO₂(001) from the electrode's outer plane at interface 1", "bonds_angstrom": {"Hf143": 2.066, "Hf140": 2.084, "Hf114": 2.105}, "bond_angles_degrees": [105, 112, 140], "bader_charge": -1.34, "O 1s shift, eV": {"r²SCAN": -0.28, "LAK": -0.27, "PBEsol": -0.27}, "parts_of_PBEsol's_shift_eV": {"initial_state": -0.25, "final_state": -0.02}, "O 1s binding energy from the Fermi level, eV": {"r²SCAN": 531.46, "LAK": 531.45, "PBEsol": 531.49}, "its_gain_of_electrons_with_the_hole_in_r²SCAN": 0.0}, {"atom": "Al93", "place": "in the electrode's outer plane at interface 1", "bonds_angstrom": {"Ti95": 2.648, "Ti86": 2.701, "Ti92": 2.733, "Ti81": 2.766, "Ti67": 2.775, "Ti57": 2.803, "Ti75": 2.828, "Ti78": 2.84}, "bader_charge": -1.22, "Al 2p shift, eV": {"r²SCAN": -0.51, "LAK": -0.55, "PBEsol": -0.43}, "parts_of_PBEsol's_shift_eV": {"initial_state": -0.3, "final_state": -0.13}, "Al 2p binding energy from the Fermi level, eV": {"r²SCAN": 71.56, "LAK": 71.56, "PBEsol": 71.95}}, {"atom": "O123", "place": "4.2 Å into the monoclinic HfO₂(001) from the electrode's outer plane at interface 1", "bonds_angstrom": {"Hf108": 2.085, "Hf138": 2.166, "Hf143": 2.179, "Hf114": 2.242}, "bader_charge": -1.37, "O 1s shift, eV": {"r²SCAN": 0.2, "LAK": 0.17, "PBEsol": 0.19}, "parts_of_PBEsol's_shift_eV": {"initial_state": 0.18, "final_state": 0.01}, "O 1s binding energy from the Fermi level, eV": {"r²SCAN": 531.94, "LAK": 531.9, "PBEsol": 531.95}, "its_gain_of_electrons_with_the_hole_in_r²SCAN": 0.0}], "with_the_defect": [{"place": "2.8 Å into the monoclinic HfO₂(001) from the electrode's outer plane at interface 1", "new_bonds_angstrom": {"Al93–La277": 3.31, "O99–La277": 2.3, "O104–La277": 2.39, "O120–La277": 2.28, "O123–La277": 2.55, "O129–La277": 2.54, "O134–La277": 2.45}, "atoms_with_a_hole": [{"atom": "O134", "which": "bonded to the added La", "place": "4.9 Å into the monoclinic HfO₂(001) from the electrode's outer plane at interface 1", "bonds_angstrom": {"Hf143": 2.019, "Hf140": 2.044, "La277": 2.448}, "bond_angles_degrees": [102, 112, 144], "bader_charge": -1.33, "O 1s shift, eV": {"r²SCAN": -0.62, "LAK": -0.62, "PBEsol": -0.61}, "parts_of_PBEsol's_shift_eV": {"initial_state": -0.6, "final_state": -0.01}, "O 1s binding energy from the Fermi level, eV": {"r²SCAN": 531.12, "LAK": 531.1, "PBEsol": 531.15}, "its_gain_of_electrons_with_the_hole_in_r²SCAN": 0.0, "change_eV": {"r²SCAN": -0.34, "LAK": -0.35, "PBEsol": -0.34}, "parts_of_PBEsol's_change_eV": {"initial_state": -0.36, "final_state": 0.02}}, {"atom": "Al93", "which": "bonded to the added La", "place": "0.4 Å into the electrode from the electrode's outer plane at interface 1", "bonds_angstrom": {"Ti95": 2.656, "Ti92": 2.716, "Ti67": 2.733, "Ti81": 2.735, "Ti75": 2.766, "Ti57": 2.768, "Ti86": 2.777, "Ti78": 2.784, "La277": 3.311}, "bader_charge": -1.26, "Al 2p shift, eV": {"r²SCAN": -0.66, "LAK": -0.71, "PBEsol": -0.59}, "parts_of_PBEsol's_shift_eV": {"initial_state": -0.45, "final_state": -0.14}, "Al 2p binding energy from the Fermi level, eV": {"r²SCAN": 71.41, "LAK": 71.4, "PBEsol": 71.79}, "change_eV": {"r²SCAN": -0.15, "LAK": -0.16, "PBEsol": -0.15}, "parts_of_PBEsol's_change_eV": {"initial_state": -0.16, "final_state": 0.01}}, {"atom": "O123", "which": "bonded to the added La", "place": "4.2 Å into the monoclinic HfO₂(001) from the electrode's outer plane at interface 1", "bonds_angstrom": {"Hf108": 2.051, "Hf138": 2.153, "Hf143": 2.186, "La277": 2.548}, "bader_charge": -1.36, "O 1s shift, eV": {"r²SCAN": -0.09, "LAK": -0.12, "PBEsol": -0.08}, "parts_of_PBEsol's_shift_eV": {"initial_state": -0.1, "final_state": 0.02}, "O 1s binding energy from the Fermi level, eV": {"r²SCAN": 531.65, "LAK": 531.61, "PBEsol": 531.68}, "its_gain_of_electrons_with_the_hole_in_r²SCAN": 0.0, "change_eV": {"r²SCAN": -0.29, "LAK": -0.29, "PBEsol": -0.28}, "parts_of_PBEsol's_change_eV": {"initial_state": -0.28, "final_state": 0.0}}], "near_atoms_angstrom": {"La277": [0.0, 0.0, 0.0], "O120": [-2.06, -0.49, 0.85], "O99": [1.95, 0.37, -1.17], "O104": [-0.61, 2.14, -0.88], "O134": [-0.34, 1.21, 2.1], "O129": [0.4, -1.96, 1.57], "O123": [2.08, 0.31, 1.43], "Al93": [-1.1, -0.33, -3.11], "Ti86": [1.67, -0.35, -2.88], "Hf140": [-2.29, 0.78, 2.52], "O105": [-1.01, -3.28, -0.72], "Hf108": [3.32, 1.14, 0.03], "Hf109": [0.97, -3.53, -0.11], "Hf138": [2.19, -1.53, 2.55], "Hf143": [1.42, 1.76, 2.93], "O118": [2.6, -2.57, 0.64], "Ti92": [-1.12, 2.36, -2.74]}, "PBEsol's initial-state changes of the near atoms' lines, with no hole, eV": {"O120 1s": -0.14, "O99 1s": -0.28, "O104 1s": -0.26, "O134 1s": -0.36, "O129 1s": -0.24, "O123 1s": -0.28, "Al93 2p": -0.16, "Ti86 2p": -0.14, "Hf140 4f": -0.03, "O105 1s": 0.07, "Hf108 4f": -0.2, "Hf109 4f": 0.01, "Hf138 4f": -0.15, "Hf143 4f": -0.11, "O118 1s": 0.02, "Ti92 2p": 0.04}}], "agreement_of_the_functionals_on_the_changes": {"margin": 0.1, "all methods": {"on_each_atom's_sign": {"agree": 3, "disagree": 0}, "on_each_pair's_order": {"agree": 2, "disagree": 0, "too_close_to_tell": 1}}, "LAK against r²SCAN": {"on_each_atom's_sign": {"agree": 3, "disagree": 0}, "on_each_pair's_order": {"agree": 2, "disagree": 0, "too_close_to_tell": 1}, "mean_difference": -0.00667, "mean_absolute_difference_as_percent_of_the_mean_size": 2.6, "mean_absolute_difference_in_changes_between_atoms_as_percent_of_their_mean_size": 5.3}, "PBEsol against r²SCAN": {"on_each_atom's_sign": {"agree": 3, "disagree": 0}, "on_each_pair's_order": {"agree": 2, "disagree": 0, "too_close_to_tell": 1}, "mean_difference": 0.00333, "mean_absolute_difference_as_percent_of_the_mean_size": 1.3, "mean_absolute_difference_in_changes_between_atoms_as_percent_of_their_mean_size": 5.3}}, "median minutes for one hole on 32 CPUs, with each functional starting from the last one's orbitals": {"PBEsol": 41.0, "r²SCAN": 14.1, "LAK": 20.8}, "run_times": ["single points of the ground state in VASP, in PBEsol, then r²SCAN, then LAK, 2 runs (276 atoms): 3,987 to 4,278 s each on 32 vCPUs (Intel Xeon).", "single points with a core hole in VASP, in PBEsol, then r²SCAN, then LAK, 10 runs (276 atoms): 2,769 to 7,073 s each on 32 vCPUs (AMD EPYC)."]}